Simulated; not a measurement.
{"formula": "ZrRhGa4", "space_group": "Cmcm", "property": "optical response and colour of a metal", "method": {"name": "r²SCAN", "program": "dft", "known_error": "In our tests on 21 metals, its reflectance near 633 nm missed the measured one by 4 percentage points in the median, but by 19 to 28 in copper, TiN and AuAl₂, and in an earlier test by 38 in VN."}, "notes": ["The spectrum is that of independent particles, without local fields or spin–orbit coupling. The free electrons' damping isn't calculated, but taken as 0.1 eV. The transitions between bands are smeared by 0.1 eV, and their lifetimes, which would smooth peaks and dips, are left out.", "A reflectance is a flat surface's at normal incidence, and the colour is that of its mirror reflection in daylight. They and ε are means over polarisations. The film is free-standing and has that mean ε, and the sunlight is AM1.5G. The sphere is far smaller than the wavelength, and a value for a range is a mean over photon energy.", "The lowest plasmon is taken as the first energy at which ε₁ rises through zero with an ε₂ under 2, or under 5 if that zero is sharp. The strongest peak of energy loss can lie far higher. Over 8 eV ε₁ often grazes zero, so the plasmon can be many eV wide, and another zero could have counted. Its energy hasn't been tested against measurement."], "structure": {"cell": {"a": 4.075, "b": 15.087, "c": 6.496}, "sites": [["Zr", "4c", 0, 0.3801, 0.25], ["Rh", "4c", 0, 0.7205, 0.25], ["Ga", "4a", 0, 0, 0], ["Ga", "4c", 0, 0.5607, 0.25], ["Ga", "8f", 0, 0.1776, 0.0449]], "relaxed_in": "r²SCAN", "starting_structure": "a calculated one from the Alexandria database"}, "values": {"unscreened_plasma_energy_of_free_electrons_eV": 4.02, "least_unscreened_plasma_energy_over_polarisations_eV": 2.81, "polarisation_of_plasmon_and_onset": "along a", "lowest_plasmon_eV": 15.09, "interband_onset_eV": null, "reflectance_percent": {"450 nm": 55, "550 nm": 57, "633 nm": 57, "650 nm": 57}, "permittivity_at_633_nm": {"ε1": 4.3, "ε2": 28}, "interband_ε2": {"0.5 eV": 44, "0.75 eV": 43, "1 eV": 34, "1.25 eV": 30, "1.5 eV": 31, "2 eV": 28, "3 eV": 22, "5 eV": 10}, "colour_CIELAB": {"L*": 80, "a*": 0, "b*": 1, "C*": 1}, "sunlight_absorbed_by_an_opaque_piece_percent": 41, "daylight_through_a_10_nm_film_percent": 17, "width_of_hyperbolic_range_eV": 0.0, "absorption_of_a_small_sphere_in_water_um2_per_um3": {"400 to 700 nm": 11, "700 to 1350 nm": 4.1}, "mean_interband_ε2_from_800_to_2500_nm": 36}, "ground_state": {"method": "r²SCAN", "program": "dft", "energy_above_hull_meV_per_atom": 107, "magnetic_order": "none"}, "notes_on_the_results": {"notes": ["The free electrons' plasma energy is 4.02 eV (4.7 along a, 2.8 along b and 4.3 along c). The plasmon is given for light polarised along a, where the crystal conducts best. That polarisation's ε₁ first rises through zero at 1.27 eV, but with an ε₂ of 31 that is too damped to count as a plasmon. The lowest zero that is sharp, or has little loss, is the plasmon at 15.09 eV.", "For light polarised along a, the ε₂ of the transitions between bands is already over 1 at 0.3 eV, the lowest energy that is looked at, so no onset is given. A clear window, in which it stays under 1 just above the plasmon, is looked for only where the plasmon lies under 5 eV.", "The absorption of a small sphere of it in water has no strong, clear peak between 0.5 and 5 eV, but rises to 52 μm² per μm³ by 5 eV. The sphere's plasmon needs ε₁ near −3.5 and a small ε₂.", "From 0.40 eV to 1.26 eV, ε₁ is negative for one polarisation and positive for another, and that is the widest of several such stretches. But to count as hyperbolic it has to be larger in size than ε₂ in both, and no such range is 0.05 eV wide. Within that stretch it comes nearest at 0.62 eV, where ε is −27 + 44i along a, 21 + 41i along b and −15 + 72i along c."]}, "run_times": {"this_property": ["r²SCAN single point with independent-particle optics (12 atoms, 360 k-points, 180-point k-mesh for the optics, 162 bands, k·p interpolation between the k-points): 4.4 min on 4 vCPUs (Intel Xeon)."]}}